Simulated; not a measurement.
{"title": "A matched pair for the selective deposition of HfO₂: HfCl₄, with hexyne as the inhibitor, on oxidised Co and on SiO₂", "precursor": "HfCl₄ [hafnium tetrachloride]", "inhibitor": "hexyne [3-hexyne]", "co-reactant": "H₂O [water]", "series": ["Selective deposition: HfCl₄ [hafnium tetrachloride], after hexyne [3-hexyne], on two surfaces. The first is each member in turn, and the second is amorphous SiO₂ with 4.1 OH per nm²", "Selective deposition: HfCl₄ [hafnium tetrachloride], after each inhibitor, on two surfaces. The first is wurtzite CoO(0001) with 5.7 bridging OH per nm² (a model of cobalt's native oxide), and the second is amorphous SiO₂ with 4.1 OH per nm²"], "method": "Plane-wave PAW DFT, on periodic slabs. Learned potentials quenched any glass and proposed the poses and paths, and r²SCAN+rVV10 refined the lowest, so it gives the structures, bond lengths and charges. The other functionals' energies are single points on those structures, with hybrids only where the slab has a gap. A lower pose or path may exist, and only a few sorts of first reaction were searched. On a layer those were up to three sorts at what is left of the surface, and one attack on the inhibitor.", "known_errors": "Such calculations failed our test of whether they predict a measured selectivity. A kinetic rule, which we fixed beforehand, turned their energies into a call of growth on one surface, on the other, or with no selectivity. It was right for 22 of 50 published cases (44%), where always saying “no selectivity” is right for 25. Of the 25 selective cases it got 6 and had 3 backwards, and it called 9 of the other 25 selective. Where all the functionals agreed it was right for 19 of 38. On 24 further cases it got 11, as does that same guess. This tests the slabs, the energies and that rule together, and says nothing of any one energy's accuracy. The simpler comparisons of rates that are given here weren't tested themselves, and neither they nor the methods' agreement should be read as a forecast of whether or where a film grows. Each surface is one small, ideal patch, which is taken to stay as it is. A rate is that of the most reactive site that was found, however scarce, so a face with few such sites can seem as reactive as one with many. Steps, grain boundaries, dirt, later reactions, the precursor's decomposition in the gas and the growth of nuclei are left out, so a ratio of first steps' rates isn't a film's selectivity. This method's transition states missed our check against measurements: r²SCAN+rVV10 put 18 of 19, mostly of small molecules on silicon and metals, lower against the gas than experiments do, and was off by 0.38 eV on average (76% of their mean size, or 3.7 decades in a rate at 250 °C), and rev-vdW-DF2 by 0.30 eV (59%). A second check judged r²SCAN+rVV10's mean errors by pass marks that we fixed beforehand. Its measurements are mostly of small molecules, and its desorptions mostly of weakly bound ones, near 200 K. The 55 free-energy barriers to desorption from metals were 22% off, mostly too high, which passes, but is no better than guessing one value for all (rev-vdW-DF2 was 30% off, mostly too low, and misses). Without Au and Ag r²SCAN+rVV10's error is 32%, which would miss. The 31 on bare oxides and graphite were 18% off, which passes (rev-vdW-DF2 was 29% off, and misses). The 20 prefactors of desorption were 1.5 decades off, mostly too high, which only just passes, but is no better than guessing one value for all. The 16 free-energy barriers to a first reaction on metals were 26% off, mostly too low, which misses (rev-vdW-DF2 was 26% off, mostly too low, and misses). The 14 free-energy barriers to a layer's decomposition on metals were 51% off, mostly too high, which misses, and is no better than guessing one value for all (rev-vdW-DF2 was 50% off, and misses). The worst was four times too high, in a perfect layer that left its fragments no free site, and 3 more layers gave no value. The 10 chances that a precursor reacts at a collision were 4.2 decades off, too high in 8, which misses, and is no better than guessing one value for all (rev-vdW-DF2 was 4.0 decades off, too high in 8, and misses). About half of those references are our estimates from the dose that saturates a face, whereas the calculation is for its best site. The 12 chances that H₂ or CH₄ reacts at a collision with a metal were 1.6 decades off, too high in 12, which passes (rev-vdW-DF2 was 1.0 decades off, too high in 10, and passes). The 43 full layers' densities were 27% off, which misses. On metals the outcome was right for 42 of 43 molecules that react on heating, and 18 of 27 that leave whole, which misses. Another 5 of its slowest cases hadn't ended. No rate was checked for a precursor of Mo, Ru or Hf, on a native oxide, or for any precursor on a layer. On the cobalt oxide, rev-vdW-DF2 and optB88-vdW nearly close the slab's gap (to 0.1 and 0.2 eV, against 0.9 in r²SCAN+rVV10 and 2.6 in HSE06-D3(BJ)), so their values there deserve less trust. For two layers' loss by heat they put the products 0.4 to 1.1 eV (18 to 36%) below r²SCAN+rVV10's, where HSE06-D3(BJ) put them 0.3 eV above. The SiO₂ slab isn't in its lowest form. The values here count from the slab as it was prepared, unless they say otherwise.", "definitions": "Energies are electronic ones, in eV, with no zero-point term. A binding energy, a top and a reaction energy count from the surface and the molecule apart, and are negative where they lie lower. A reaction's top is its highest saddle, or what stands in for one, and its products may lie higher still. Its barrier is that top above the whole molecule's bound state, as it's given. No barrier was searched between that state and the gas or a path's start, so the desorption barrier is taken as the binding's size. A reaction's values are those of the site where its path was followed, and its product may lie lower at another. A table of the fastest reaction's rates takes each method's own fastest at each temperature. But on a layer each reaction's way in from the gas was followed too, and gives the top where it's the harder step. A layer's loss counts from the intact layer, with any co-reactant apart. It's that of one of the better-held molecules, so a weaker one may go sooner, and the last ones later. A method that has no value for it is given r²SCAN+rVV10's in the fates. Those and the uptakes are a freshly dosed layer's, before any co-reactant. A star marks what is bound to the surface, and ·H a molecule or ligand that has taken up a hydrogen.", "rates": {"about": "Rates are by transition-state theory, from each named method's energies on r²SCAN+rVV10's structures, with a value for each temperature. The spread is the range of the methods' logarithms. rev-vdW-DF2 and optB88-vdW are close kin, so their agreement shows little. Gases are ideal, with their translation, rigid rotation, symmetry number and spin. Calculated vibrations are r²SCAN+rVV10's harmonic ones, of the whole molecule and of the surface's light atoms that it engages. A small imaginary one counts as real, and any under 50 cm⁻¹ is raised to that. Vibrations from the clean face are r²SCAN+rVV10's harmonic ones for the same sort of state without the inhibitor, so they leave out any entropy that crowding takes. Estimated vibrations come from a rule of ours, which turns a gas's rigid motions into soft vibrations and is fitted to calculated ones, so their prefactors are only typical ones. On 919 calculated states, most of them outside that fit, it misses the free energy's thermal part by 12% on average (about 13-fold in a rate at 280 °C), and by far more with bulky ligands, so it's shifted to match a like calculated state where there is one. Every site is taken to cover 0.2 nm², to match the calculated one, to ignore its neighbours and to trap each molecule that strikes it while it's empty. Desorption follows from that by detailed balance. “At once” marks a constant over kT/h, about 10¹³ s⁻¹, where this theory fails and no spread is given. A reaction's rate is how fast an unreacted site is converted for good, if that were its only reaction. A product can fall back until its by-product leaves, or until a further step uses it up, which is assumed to take a second. Only the time that a site spends unreacted is counted, so a rate can exceed that step's. A layer's group that leaves as a molecule counts as lost only once it's in the gas. The rate includes the wait for a molecule, so it can't exceed the collisions, and methods that all reach that limit may still differ on the barrier. Tunnelling, other conformers and a weakly bound molecule's free gliding are left out, so the spread isn't the whole error. These are single steps on an ideal face, and not rates of growth.", "celsius": [150, 250, 350], "pressures_Pa": {"precursor": 10, "inhibitor": 100, "co-reactant": 100}}, "surfaces": {"oxidised Co": {"is": "wurtzite CoO(0001) with 5.7 bridging OH per nm² (a model of cobalt's native oxide)", "note": "A real native oxide is disordered, has the metal beneath it, and is closer to Co(OH)₂ and rock-salt CoO, whose Co has six bonds. Wurtzite stands in for those because a rock-salt slab had several orbital states within about 0.1 eV, between which repeated runs differed. No Hubbard U is applied to Co.", "slab's_band_edges_from_the_vacuum_eV": {"r²SCAN+rVV10": {"highest_filled": -4.19, "lowest_empty": -3.25}, "HSE06-D3(BJ)": {"highest_filled": -5.26, "lowest_empty": -2.65}}}, "SiO₂": {"is": "amorphous SiO₂ with 4.1 OH per nm²", "note": "This is one patch of 1.5 nm² of one glass, whose sites differ from each other and from other patches'. It has strained small rings, and hollows about 5 Å deep.", "slab's_band_edges_from_the_vacuum_eV": {"r²SCAN+rVV10": {"highest_filled": -8.15, "lowest_empty": -1.93}, "HSE06-D3(BJ)": {"highest_filled": -9.09, "lowest_empty": -1.75}}}}, "precursor_on_the_clean_surfaces": {"SiO₂": {"cell": "1.45 nm², 101 atoms before the gas, 1×1 k-points and 540 eV", "whole_molecule": {"shortest_distances_Å": {"its Hf to the face's O": 2.32, "its Cl to the face's H": 2.36}, "its_most_stretched_bond": "Hf–Cl, by 6%", "bader_charge_of_the_bound_molecule_e": -0.04, "binding_energy_eV": {"r²SCAN+rVV10": -1.32, "rev-vdW-DF2": -1.03, "optB88-vdW": -1.28, "HSE06-D3(BJ)": -1.36, "ωB97M-V": -1.44, "spread": "0.41 eV (31%)"}, "vibrations": "calculated", "desorption": {"log10_prefactor_per_second_at_250_C": 17.4, "log10_rate_constant_per_second": {"r²SCAN+rVV10": [3.0, 5.7, 7.6], "rev-vdW-DF2": [6.4, 8.5, 9.9], "optB88-vdW": [3.5, 6.2, 8.0], "HSE06-D3(BJ)": [2.5, 5.4, 7.3], "ωB97M-V": [1.6, 4.6, 6.7], "spread": [4.8, 3.9, 3.2]}}}, "fastest_reaction_by_r²SCAN+rVV10_at_250_C": {"equation": "O–H* + HfCl₄ → O–HfCl₃* + HCl", "sort": "exchange of its Cl with the face's O–H", "lengths_at_its_top_Å": {"O–H, parting": 1.39, "H–Cl, forming": 1.43, "Hf–O, forming": 2.1}, "reaction_energy_with_the_by_product_in_the_gas_eV": {"r²SCAN+rVV10": -0.56, "rev-vdW-DF2": -0.43, "optB88-vdW": -0.59, "HSE06-D3(BJ)": -0.66, "ωB97M-V": -0.67, "spread": "0.24 eV (43%)"}, "desorption_barrier_of_the_by_product_eV": {"r²SCAN+rVV10": 0.5, "rev-vdW-DF2": 0.4, "optB88-vdW": 0.49, "HSE06-D3(BJ)": 0.43, "ωB97M-V": 0.49, "spread": "0.10 eV (20%)"}, "vibrations": "calculated", "log10_prefactor_per_second_at_250_C": 12.5}}}, "inhibitor_on_the_clean_surfaces": {"oxidised Co": {"cell": "1.40 nm², 120 atoms before the gas, 1×1 k-points and 540 eV", "whole_molecule": {"shortest_distances_Å": {"its H to the face's Co": 2.58}, "bader_charge_of_the_bound_molecule_e": -0.02, "binding_energy_eV": {"r²SCAN+rVV10": -0.75, "rev-vdW-DF2": -0.54, "optB88-vdW": -0.74, "HSE06-D3(BJ)": -0.7, "spread": "0.21 eV (28%)"}, "vibrations": "calculated", "desorption": {"log10_prefactor_per_second_at_250_C": 16.8, "log10_rate_constant_per_second": {"r²SCAN+rVV10": [8.9, 10.5, 11.5], "rev-vdW-DF2": [11.5, 12.5, "at once"], "optB88-vdW": [9.0, 10.5, 11.5], "HSE06-D3(BJ)": [9.5, 10.9, 11.9], "spread": [2.6, 2.0, null]}}}, "fastest_reaction_by_r²SCAN+rVV10_at_250_C": {"equation": "O–H* + hexyne → O–(hexyne·H)*", "doubts": ["Some of these results are doubtful; see the notes after them."], "sort": "addition of the face's O–H across its C≡C bond", "lengths_at_its_top_Å": {"O–H, parting": 0.97, "H–O, forming": 2.39, "O–C, forming": 2.28}, "bader_charge_of_the_gas's_atoms_at_its_end_e": 0.58, "reaction_energy_eV": {"r²SCAN+rVV10": -1.93, "rev-vdW-DF2": -1.84, "optB88-vdW": -1.93, "HSE06-D3(BJ)": -1.75, "spread": "0.18 eV (9%)"}, "vibrations": "calculated", "log10_prefactor_per_second_at_250_C": 11.1, "notes_on_the_results": {"doubts": ["Its top is that of an earlier step, on the one way that DFT traced back from its path's start, and another way might be lower.", "Its reaction energy is that of a lower form of the product, to which no way was calculated."]}}}}, "inhibitor_layers": {"oxidised Co": {"form": "a layer of C₆H₁₁ from hexyne, held by C–O and C–Co bonds, in place of some of the face's H (hexyne + H* → C₆H₁₁*)", "molecules_in_the_cell": 4, "molecules_per_nm2": 2.8, "height_Å": 4.1, "bonds_to_the_face": {"C–Co": {"for_each_molecule": 0.8, "mean_Å": 2.15}, "C–O": {"for_each_molecule": 1.0, "mean_Å": 1.31}}, "share_of_the_face_hidden_from_above": 0.89, "widest_opening_from_above_Å": 1.8, "widest_opening_with_one_missing_Å": 4.4, "face's_protons_left_in_the_cell": {"O–H": 4}, "energy_of_adding_the_first_eV": {"r²SCAN+rVV10": -2.09, "rev-vdW-DF2": -1.9, "optB88-vdW": -2.04, "HSE06-D3(BJ)": -2.0, "spread": "0.19 eV (9%)"}, "loss_by_heat": {"equation": "C₆H₁₁O* + H* → C₆H₁₂O", "doubts": ["The C₆H₁₂O that leaves is the enol. The ketone wasn't searched, and may leave sooner.", "Some of these results are doubtful; see the notes after them."], "reaction_energy_with_the_by_product_in_the_gas_eV": {"r²SCAN+rVV10": 2.73, "rev-vdW-DF2": 2.03, "optB88-vdW": 2.41, "HSE06-D3(BJ)": 2.81, "spread": "0.78 eV (29%)"}, "vibrations": "calculated", "log10_rate_per_molecule_per_second": {"r²SCAN+rVV10": [-12.0, -6.0, -2.2], "rev-vdW-DF2": [-4.9, -1.3, 1.1], "optB88-vdW": [-8.2, -2.9, 0.4], "HSE06-D3(BJ)": [-13.0, -6.9, -3.3], "spread": [8.1, 5.6, 4.4]}, "notes_on_the_results": {"doubts": ["Its saddle is very loose, or another motion's."]}}, "loss_by_H₂O": {"equation": "C₆H₁₁O* + H₂O → C₆H₁₂O + OH*", "doubts": ["The C₆H₁₂O that leaves is the enol. The ketone wasn't searched, and may leave sooner.", "Some of these results are doubtful; see the notes after them."], "vibrations": "calculated", "notes_on_the_results": {"doubts": ["A stretch of its way has no located saddle, and a higher one may lie there.", "This is of H₂O's binding. The face has rearranged under the bound molecule, in that 1 of its Co–O bonds parted. The binding includes that, and no barrier to it was searched for."]}}, "notes_on_the_results": {"doubts": ["By r²SCAN+rVV10 this form wouldn't be taken up in 100 s at 100 Pa and then stay for a second, between 100 and 300 °C, so the layer may not form."]}}, "SiO₂": {"form": "a layer of C₆H₁₁ from hexyne, held by C–O bonds, in place of some of the face's H (hexyne + H* → C₆H₁₁*)", "doubts": ["Some of these results are doubtful; see the notes after them."], "molecules_in_the_cell": 5, "molecules_per_nm2": 3.4, "height_Å": 4.4, "bonds_to_the_face": {"C–O": {"for_each_molecule": 1.0, "mean_Å": 1.39}}, "share_of_the_face_hidden_from_above": 0.94, "widest_opening_from_above_Å": 1.2, "widest_opening_with_one_missing_Å": 4.1, "face's_protons_left_in_the_cell": {"O–H": 1}, "energy_of_adding_the_first_eV": {"r²SCAN+rVV10": -1.68, "rev-vdW-DF2": -1.61, "optB88-vdW": -1.79, "HSE06-D3(BJ)": -1.78, "ωB97M-V": -1.64, "spread": "0.18 eV (11%)"}, "notes_on_the_results": {"doubts": ["By r²SCAN+rVV10 this form wouldn't be taken up in 100 s at 100 Pa and then stay for a second, between 100 and 300 °C, so the layer may not form.", "The layer with a hole lies 0.3 eV above the best packing of as many molecules, and one of its face's atoms is 1.6 Å from its place on the clean face. So the hole may be more reactive than a site that was never filled."]}}}, "precursor_on_a_full_layer": {"oxidised Co": {"note": "These take the layer as given, though r²SCAN+rVV10 doesn't show it to stay at 150 or 250 or 350 °C.", "cell": "1.40 nm², with 184 atoms in the slab and its layer, 1×1 k-points and a cutoff of 540 eV", "whole_molecule": {"shortest_distances_Å": {"its Hf to an inhibitor's H": 2.89}, "height_of_its_Hf_above_the_undisturbed_layer's_highest_heavy_atom_Å": 2.3, "bader_charge_of_the_bound_molecule_e": 0.0, "binding_energy_eV": {"r²SCAN+rVV10": -0.37, "rev-vdW-DF2": -0.31, "optB88-vdW": -0.48, "HSE06-D3(BJ)": -0.44, "spread": "0.17 eV (46%)"}, "vibrations": "estimated", "desorption": {"log10_rate_constant_per_second": {"r²SCAN+rVV10": ["at once", "at once", "at once"], "rev-vdW-DF2": ["at once", "at once", "at once"], "optB88-vdW": [12.0, 12.9, "at once"], "HSE06-D3(BJ)": [12.6, "at once", "at once"]}}}}, "SiO₂": "It wasn't calculated, since this layer isn't shown to stay at any of these temperatures, by any of the methods."}, "precursor_on_a_layer_with_one_molecule_missing": {"SiO₂": "It wasn't calculated, since this layer isn't shown to stay at any of these temperatures, by any of the methods."}, "comparison": {"about": "These are calculated steps on ideal slabs, and no forecast of whether or where a film grows, even where the methods agree. A rule that we built on such steps called 22 of 50 published cases of selective deposition rightly (44%), where always saying “no selectivity” gets 25. What follows comes from the same states as the rates above. The precursor's uptake is how often an empty site gains it for at least a second. Where the bound molecule stays that long, every collision is assumed to count, less any that a calculated saddle before that state turns back. Otherwise it's the collisions times the chance of its likeliest reaction that leaves its central atom there. It has a range where a product can fall back or carry that atom off, or where the whole molecule, if it ignored its neighbours, would fill most sites but leaves within a second, as the further step that uses that state up takes a second or no time. Where r²SCAN+rVV10 has a by-product leave within that second, its calculated exit is the further step, and gives no range. By our own criterion the inhibitor stays where a lone molecule takes the layer's form within 100 s at 100 Pa, and then can't return to the gas within a second. A form that loses an H to a metal, or an acidic one to a bare metallic nitride's N or a metal's adsorbed O (whose hop to the metal is assumed), stays instead unless it's over 0.2 eV uphill in free energy, with that H adsorbed or gone as H₂ at 0.1 Pa, and always where we lack the H's energy. The layer is then taken to be complete, unless heat removes one of its molecules, or takes one over the top of a scission on a metal (other than a β hydrogen's), within a second, which may only thin it, and the precursor then has no rate. Nor has it where a form that wouldn't last crosses such a top, or loses one of two fragments other than H, sooner than it returns to the gas. Otherwise, where no form stays the surface is taken to be clean, though a few molecules may still break there, and where only another form does, whose layer wasn't calculated, the precursor has no rate. A layer is full by our own cut-off on what a further molecule gains, and a missing molecule's site is as it was before the inhibitor came. Further bonds, cross-links and reactions of a molecule's leftover ligands are left out, and only a few sorts of loss were searched. A form that has given off a by-product is assumed not to return, though on a hydroxylated oxide it might, by taking a neighbouring OH's proton.", "the_inhibitor's_fate": {"oxidised Co": {"r²SCAN+rVV10": ["reacts too slowly to stay", "reacts too slowly to stay", "reacts too slowly to stay"], "rev-vdW-DF2": ["stays", "stays", "doesn't stay but may change the face"], "optB88-vdW": ["stays", "stays", "has no known fate (its layer's energies and a lone molecule's disagree)"], "HSE06-D3(BJ)": ["reacts too slowly to stay", "reacts too slowly to stay", "reacts too slowly to stay"]}, "SiO₂": {"r²SCAN+rVV10": ["reacts too slowly to stay", "reacts too slowly to stay", "reacts too slowly to stay"], "rev-vdW-DF2": ["reacts too slowly to stay", "reacts too slowly to stay", "reacts too slowly to stay"], "optB88-vdW": ["reacts too slowly to stay", "reacts too slowly to stay", "reacts too slowly to stay"], "HSE06-D3(BJ)": ["reacts too slowly to stay", "reacts too slowly to stay", "reacts too slowly to stay"], "ωB97M-V": ["reacts too slowly to stay", "reacts too slowly to stay", "reacts too slowly to stay"]}}, "log10_of_the_precursor's_uptake_on_oxidised Co_over_that_on_SiO₂": {"without the inhibitor": {"r²SCAN+rVV10": [0.0, 0.0, 0.0], "rev-vdW-DF2": [0.1, 0.4, 1.0], "optB88-vdW": [0.0, 0.0, 0.1], "HSE06-D3(BJ)": [0.0, 0.0, 0.0], "spread": [0.1, 0.4, 1.0]}}, "at_250_C": {"the inhibitor": "By r²SCAN+rVV10, on oxidised Co the inhibitor reacts too slowly to stay, and on SiO₂ it reacts too slowly to stay. On oxidised Co the inhibitor would react in about 10^4.5 s, so a longer dose or a slightly lower barrier would leave some of it. By rev-vdW-DF2 and optB88-vdW, on oxidised Co it stays.", "without the inhibitor": "By r²SCAN+rVV10, on oxidised Co the precursor binds by 3.0 eV and stays, and is assumed to be taken up at every collision, which is an upper limit, as any barrier on its way in is left out. On oxidised Co the face has to rearrange to reach its bound state. On SiO₂ the precursor is taken up by reacting (O–H* + HfCl₄ → O–HfCl₃* + HCl), at about 10^4 s⁻¹. Its calculated uptake is within tenfold on the two by all 4 methods. It's over 1 s⁻¹ on both by all 4 methods."}}, "run_times": {"about": "Measured hours of all the calculations that this pair draws on, most of which other records share. A card is a GPU.", "programs": ["dft", "dft", "PET-MAD-S 1.6.0", "PET-OMat-S 1.0.0", "simple-dftd3 1.7"], "r²SCAN+rVV10": {"core_hours": 1491.58, "card_hours": 2.68}, "rev-vdW-DF2": {"core_hours": 65.62}, "optB88-vdW": {"core_hours": 79.5}, "HSE06-D3(BJ)": {"core_hours": 660.09, "card_hours": 0.39}, "ωB97M-V": {"core_hours": 0.9, "card_hours": 0.21}, "searches, and other runs": {"core_hours": 648.65, "card_hours": 0.35}}}